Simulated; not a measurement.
{"formula": "LiHg2AlS4", "space_group": "I-4", "property": "refractive index and optical absorption", "method": {"name": "r²SCAN by independent particles, moved to HSE06's gap, without excitons, local fields, phonons or spin–orbit coupling", "program": "dft", "known_error": "In our tests on 54 crystals with direct gaps over 1.2 eV, it missed the refractive index measured below the gap by 3% on average, while Abbe numbers were about a quarter too high, and absorption near the edge was often only half the measured."}, "notes": ["The onsets share the error of HSE06's gap. In our tests on 150 semiconductors to which it gave 1 to 4 eV, HSE06 missed the measured gap by 0.3 eV on average, and was up to about 1 eV too narrow in ionic ones.", "The remaining notes are on the crystal's structure and ground state.", "The gap in r²SCAN is typically 20 to 30% too narrow, by our tests."], "structure": {"cell": {"a": 5.638, "c": 11.339}, "sites": [["Li", "2a", 0, 0, 0], ["Hg", "2b", 0, 0, 0.5], ["Hg", "2c", 0, 0.5, 0.25], ["Al", "2d", 0, 0.5, 0.75], ["S", "8g", 0.2145, 0.2619, 0.8701]], "relaxed_in": "r²SCAN", "starting_structure": "a calculated one from the Alexandria database"}, "values": {"refractive_index_at_long_wavelengths": 2.38, "electronic_permittivity": 5.66, "refractive_index_at_589_nm": 2.57, "refractive_index_at_589_nm_by_polarisation": {"across c": 2.59, "along c": 2.52}, "birefringence_at_long_wavelengths": 0.057, "birefringence_at_589_nm": 0.073, "abbe_number": null, "onset_of_direct_absorption_at_1_per_μm_eV": 2.51, "onset_above_band_gap_eV": 0.04, "onset_of_direct_absorption_at_10_per_μm_eV": 3.41, "direct_absorption_at_589_nm_per_μm": 0, "efficiency_of_an_ideal_solar_cell_0.5_μm_thick_by_direct_absorption_percent": 12.2}, "ground_state": {"method": "r²SCAN", "program": "dft", "energy_above_hull_meV_per_atom": 20, "magnetic_order": "none"}, "notes_on_the_results": {"notes": ["Every transition is moved up by 0.60 eV, which makes the least direct gap 2.46 eV, as in HSE06. That is also its band gap.", "The transition across r²SCAN's least direct gap, at Γ, is allowed: its Kane energy 2|p|²/m is 1.83 eV, as a mean over polarisations (0.00 across c and 5.5 along c). Another strong transition lies only 0.04 eV higher, and isn't counted.", "The polarisations' onsets lie close together: their spread, from where one reaches 1 per μm to where all do, is 0.04 eV.", "Up to 9 eV, the mean ε₂, smoothed by 0.1 eV, has peaks of 7.3 at 4.1 eV, 7.0 at 7.4 eV and 7.7 at 8.6 eV.", "The mean index rises by 0.2563 from 656 to 486 nm, for an Abbe number of 6.1, which doesn't count, since the crystal absorbs at or near those wavelengths.", "Sunlight (AM1.5G) offers 6.7 mA/cm² above the band gap of 2.46 eV, of which a film 500 nm thick on a mirror, with no reflection at its front, absorbs 6.1. With only the radiative loss of a perfect absorber with that gap, a film's efficiency would be 12.2%."]}, "run_times": {"this_property": ["HSE06 single point (8 atoms, 4×4×4 k-mesh): 13 s on 16 vCPUs (Intel Xeon).", "r²SCAN single point with independent-particle optics (8 atoms, 5×5×5 k-mesh, 70 bands, k·p interpolation between the k-points): 33 s on 4 vCPUs (Intel Xeon).", "r²SCAN single point with independent-particle optics (8 atoms, 5×5×5 k-mesh, 1 k-point for the optics, 14 empty bands): 21 s on 4 vCPUs (Intel Xeon).", "Together these used 7.1 vCPU-minutes."]}}